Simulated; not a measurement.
{"material": "amorphous Si₉₅Ba₅ oxynitride with 19% N", "family": "silicate glasses and oxynitrides", "design": {"base": "Si", "second": "Ba", "second_percent": 5, "third": null, "third_percent": 0, "fourth": null, "fourth_percent": 0, "nitrogen": 19}, "nominal_atomic_percent": {"Ba": 1.8, "N": 12.17, "O": 51.87, "Si": 34.16}, "method": "One cell of this glass, which learned potentials quenched from the melt and DFT then relaxed. One cell's values scatter about the glass's. Springs kept the hot anions from pairing. So fast a quench leaves more disorder than a real glass has, and the composition may really crystallise or unmix. VASP then calculated the cells in r²SCAN+rVV10 at one k-point, without spin. A cell counts as relaxed if no force is over 0.15 eV/Å. A learned potential proposes how the ions follow a strain or a field, and directions in which it slides are pinned. That can leave one cell's modulus a fifth too high. The moduli are Voigt's averages, an upper bound. Neighbours are counted within 1.32 times the cation's usual distance to its three nearest anions, and their means are over the cations. The mean bond length averages each kind of bond's median. The formation energy is from the elements' crystals and molecules, whose runs had their own cutoff and k-meshes, with no correction. The electrons' responses are plain r²SCAN's. The spectrum is of independent electrons on a finer mesh, with the empty bands raised by HSE06's shift. Tauc's line is fitted where α is 30,000 to 200,000 per cm, and no gap is given where it ends well below the cells' lowest transitions. The index is at 633 nm, from ε∞ in a finite field, with that spectrum's dispersion.", "check_against_measurements": {"summary": "Against measurements on dense films and bulk glasses of oxides and oxynitrides, this method's mean error, and its root-mean-square error in a change, were: density 1% low and 5% (45 cases); Young's modulus 18% low and 21% (29 cases); index 1% high and 3% (34 cases); dielectric constant κ 3% low and 37% (76 cases); Tauc gap 13% low and 23% (31 cases, and 1 with no value). Over amorphous materials of all sorts, they were 1% high and 2% for 50 bond lengths, and 1% high and 13% for 53 coordination numbers. No formation energy or thermal conductivity was compared.", "properties": {"density": {"bar": "met", "least_change_taken_as_resolved": "12%"}, "Young's modulus": {"bar": "missed, with an error in a change of 21% (23% among films), against a bar of 11% and 64% for predicting no change", "least_change_taken_as_resolved": "26%"}, "refractive index": {"bar": "missed, with an error in a change of 4.1% among films, against a bar of 3.5% and 19% for predicting no change", "least_change_taken_as_resolved": "7%"}, "dielectric constant κ": {"bar": "missed, with an error in a change of 37% (45% among films), against a bar of 15% and 90% for predicting no change", "least_change_taken_as_resolved": "57%"}, "Tauc gap": {"bar": "missed, with an error in a change of 23%, against a bar of 9% and 39% for predicting no change", "least_change_taken_as_resolved": "26%"}, "mean bond length": {"bar": "missed, with an error in a change of 2.7% among films, against a bar of 2% and 22% for predicting no change", "least_change_taken_as_resolved": "4%"}, "mean coordination number": {"bar": "missed, with an error in a change of 13% (15% among films), against a bar of 10% and 69% for predicting no change", "least_change_taken_as_resolved": "17%"}}}, "atoms_in_the_cell": {"Ba": 2, "N": 12, "O": 52, "Si": 34}, "density_g_per_cm3": 2.596, "youngs_modulus_gpa": 81.264, "mean_coordination": 4.139, "mean_bond_length_angstrom": 1.765, "formation_energy_ev_per_atom": -2.561, "bulk_modulus_gpa": 49.889, "shear_modulus_gpa": 33.074, "failures": [], "structure_from_the_learned_potential": {"cubic_cell_side_angstrom": 11.29, "positions_angstrom": {"Ba": [[5.182, 4.882, 7.733], [0.944, 4.075, 7.125]], "N": [[8.97, 9.769, 3.096], [5.2, 8.883, 3.179], [9.56, 7.935, 1.064], [4.174, 1.948, 1.026], [1.679, 5.545, 3.163], [0.934, 6.662, 5.296], [10.024, 5.966, 3.047], [10.181, 8.66, 5.351], [3.473, 2.371, 5.878], [5.769, 4.415, 2.17], [9.702, 5.264, 0.27], [2.515, 11.125, 0.198]], "O": [[4.11, 11.091, 2.47], [5.8, 9.919, 7.89], [1.995, 0.272, 5.243], [2.881, 5.048, 9.155], [8.512, 1.614, 11.249], [3.373, 2.689, 9.92], [5.854, 6.364, 4.086], [0.118, 10.622, 3.847], [10.35, 6.709, 7.187], [0.827, 8.641, 7.278], [11.218, 5.768, 9.425], [4.682, 0.254, 9.989], [3.51, 7.402, 4.632], [10.182, 1.07, 1.934], [7.962, 1.588, 8.585], [0.881, 10.339, 9.309], [5.798, 7.21, 8.053], [5.344, 6.965, 1.162], [10.062, 2.984, 7.508], [6.605, 11.141, 3.453], [9.458, 3.318, 2.898], [6.076, 2.401, 10.356], [8.17, 10.514, 5.581], [0.511, 9.448, 0.467], [7.965, 8.543, 7.179], [7.385, 3.774, 7.132], [10.633, 4.58, 4.885], [0.03, 1.861, 4.179], [9.026, 10.468, 0.45], [3.153, 4.944, 5.378], [0.151, 8.349, 2.81], [5.746, 8.456, 5.713], [1.846, 0.986, 2.595], [3.542, 3.306, 3.188], [0.62, 6.775, 0.561], [7.05, 8.996, 1.205], [6.906, 5.302, 10.982], [3.605, 0.153, 7.4], [5.446, 3.884, 4.839], [10.013, 10.18, 7.57], [3.681, 4.474, 0.528], [4.535, 11.077, 5.03], [8.746, 1.13, 4.075], [8.361, 3.68, 9.692], [3.563, 9.555, 9.338], [8.666, 6.257, 9.229], [7.694, 6.195, 1.926], [1.182, 4.237, 11.055], [7.814, 4.699, 4.281], [10.461, 8.298, 9.304], [4.62, 9.349, 0.482], [11.098, 0.629, 10.962]], "Si": [[8.533, 2.954, 7.765], [0.011, 7.673, 6.227], [9.693, 0.637, 0.486], [11.214, 9.43, 8.382], [2.754, 4.197, 10.466], [3.101, 0.714, 1.631], [3.837, 3.535, 4.8], [8.426, 5.164, 10.397], [6.322, 8.438, 7.254], [11.261, 8.126, 1.193], [9.945, 1.858, 3.306], [9.056, 9.474, 6.431], [10.123, 6.801, 8.779], [9.351, 4.609, 3.861], [4.446, 10.558, 8.397], [8.604, 9.287, 1.477], [5.1, 10.556, 3.614], [0.094, 5.452, 11.029], [3.45, 0.735, 5.846], [9.272, 6.333, 1.59], [6.347, 5.694, 1.175], [1.061, 0.615, 3.986], [8.095, 10.949, 4.028], [3.784, 10.247, 10.783], [5.082, 7.731, 4.438], [0.22, 5.749, 3.928], [4.559, 1.867, 10.642], [4.279, 3.573, 1.769], [0.914, 10.74, 10.887], [5.548, 8.525, 1.541], [6.271, 4.818, 3.827], [7.661, 2.208, 10.037], [2.431, 6.192, 4.516], [10.507, 9.292, 3.784]]}}, "structure_relaxed_by_dft": {"cubic_cell_side_angstrom": 11.256, "positions_angstrom": {"Ba": [[5.151, 4.868, 7.692], [0.954, 4.052, 7.098]], "N": [[8.928, 9.74, 3.076], [5.192, 8.854, 3.18], [9.53, 7.913, 1.042], [4.167, 1.934, 1.027], [1.702, 5.529, 3.145], [0.938, 6.645, 5.268], [10.001, 5.956, 3.042], [10.136, 8.626, 5.329], [3.441, 2.369, 5.9], [5.76, 4.389, 2.178], [9.672, 5.238, 0.272], [2.501, 11.108, 0.189]], "O": [[4.077, 11.057, 2.483], [5.796, 9.892, 7.883], [1.999, 0.255, 5.217], [2.884, 5.051, 9.129], [8.477, 1.626, 11.218], [3.346, 2.67, 9.889], [5.837, 6.337, 4.091], [0.09, 10.605, 3.852], [10.317, 6.681, 7.156], [0.837, 8.609, 7.245], [11.184, 5.74, 9.394], [4.665, 0.245, 9.955], [3.506, 7.39, 4.65], [10.153, 1.068, 1.928], [7.933, 1.568, 8.543], [0.892, 10.327, 9.265], [5.788, 7.183, 8.063], [5.313, 6.937, 1.161], [10.036, 2.95, 7.463], [6.579, 11.134, 3.421], [9.424, 3.325, 2.876], [6.05, 2.4, 10.309], [8.126, 10.475, 5.56], [0.507, 9.436, 0.454], [7.958, 8.515, 7.188], [7.35, 3.747, 7.081], [10.617, 4.562, 4.872], [0.032, 1.877, 4.177], [9.009, 10.444, 0.43], [3.154, 4.935, 5.377], [0.15, 8.333, 2.793], [5.745, 8.431, 5.718], [1.817, 0.988, 2.578], [3.526, 3.28, 3.192], [0.623, 6.757, 0.554], [7.02, 8.974, 1.178], [6.874, 5.276, 10.948], [3.576, 0.14, 7.393], [5.429, 3.851, 4.84], [9.997, 10.169, 7.534], [3.691, 4.453, 0.525], [4.539, 11.047, 5.038], [8.723, 1.139, 4.072], [8.335, 3.671, 9.643], [3.548, 9.5, 9.311], [8.635, 6.246, 9.203], [7.669, 6.175, 1.926], [1.184, 4.212, 11.029], [7.798, 4.689, 4.297], [10.445, 8.277, 9.268], [4.586, 9.322, 0.496], [11.061, 0.659, 10.903]], "Si": [[8.502, 2.921, 7.704], [0.011, 7.645, 6.196], [9.664, 0.651, 0.475], [11.194, 9.411, 8.344], [2.751, 4.187, 10.435], [3.083, 0.713, 1.632], [3.818, 3.515, 4.801], [8.395, 5.144, 10.362], [6.318, 8.409, 7.261], [11.227, 8.113, 1.176], [9.917, 1.867, 3.294], [9.027, 9.45, 6.412], [10.093, 6.78, 8.746], [9.329, 4.604, 3.859], [4.432, 10.515, 8.379], [8.574, 9.262, 1.454], [5.085, 10.53, 3.612], [0.094, 5.427, 10.998], [3.438, 0.727, 5.843], [9.245, 6.318, 1.585], [6.32, 5.67, 1.176], [1.05, 0.619, 3.978], [8.065, 10.924, 4.01], [3.755, 10.203, 10.753], [5.078, 7.713, 4.444], [0.239, 5.723, 3.899], [4.542, 1.857, 10.609], [4.271, 3.549, 1.775], [0.909, 10.732, 10.841], [5.525, 8.497, 1.54], [6.256, 4.791, 3.835], [7.636, 2.203, 9.992], [2.436, 6.179, 4.503], [10.463, 9.266, 3.768]]}}, "run_times": ["melt and quench on the learned potential PET-MAD-S 1.6 (with VASP's single points, to correct its pressure), 6 runs (97 to 100 atoms): 5,635 to 6,951 s each on 4 vCPUs (AMD EPYC).", "r²SCAN+rVV10 relaxation in VASP, 6 runs (97 to 100 atoms): 338 to 696 s each on 16 vCPUs (AMD EPYC, Intel Xeon).", "r²SCAN response to a field in VASP, 4 runs (97 to 100 atoms): 760 to 961 s each on 16 vCPUs (Intel Xeon).", "r²SCAN response to a field in VASP (again, by damped steps, as the Born charges had missed their sum rule), 2 runs (97 to 100 atoms): 1,122 to 1,528 s each on 16 vCPUs (AMD EPYC, Intel Xeon).", "r²SCAN+rVV10 force constants in VASP, 4 runs (97 to 100 atoms): 405 to 521 s each on 16 vCPUs (AMD EPYC, Intel Xeon).", "r²SCAN+rVV10 elastic constants in VASP, 6 runs (97 to 100 atoms): 737 to 1,424 s each on 16 vCPUs (AMD EPYC, Intel Xeon).", "HSE06 levels in VASP, 4 runs (97 to 100 atoms): 136 to 256 s each on 16 vCPUs (AMD EPYC, Intel Xeon).", "r²SCAN optical spectrum in VASP, 4 runs (97 to 100 atoms): 399 to 870 s each on 16 vCPUs (AMD EPYC, Intel Xeon)."]}